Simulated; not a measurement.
{"series": "Dopants on 1.56% of the As sites of BAs (5.7×10²⁰ cm⁻³)", "what_changes": "the dopant", "about": "These values are gathered from the members' own records, and the series may have further members that aren't given here. A pair of members is compared in the methods that have both. The methods disagree on it if two put it in opposite orders, each by more than any stated margin, and it's otherwise too close to tell if one is within that margin. Signs are counted likewise. A percentage is null where the mean size is within the margin. Agreement between methods doesn't show that they're right.", "quantities": [{"quantity": "free electrons for each dopant, with holes negative", "methods_and_checks": ["Plane-wave PAW calculations in VASP 6.6.1 (our patched build) of ordered supercells with the undoped lattice, on r²SCAN's structures (with rVV10 in a layered host), with no spin–orbit coupling. Our own script unfolds their bands onto the host's."], "members": [{"member": "C", "HSE06": -1.0, "r²SCAN": -1.0, "TASK": -1.0, "LAK": -1.0}, {"member": "O", "note": "It lowers its site's symmetry to the point group mm2. Another site or form lies close, and the other methods might prefer it. In r²SCAN, TASK and LAK it has a moment. In r²SCAN and LAK a band edge isn't well defined. In TASK other states lie between the host's edges, so the cell's own gap is narrower.", "r²SCAN": 0.0, "TASK": 0.0, "LAK": 0.0}, {"member": "Si", "HSE06": -1.0, "r²SCAN": -1.0, "TASK": -1.0, "LAK": -1.0}, {"member": "S", "HSE06": 1.0, "r²SCAN": 1.0, "TASK": 1.0, "LAK": 1.0}, {"member": "Ge", "HSE06": -1.0, "r²SCAN": -1.0, "TASK": -1.0, "LAK": -1.0}, {"member": "Se", "HSE06": 1.0, "r²SCAN": 1.0, "TASK": 1.0, "LAK": 1.0}, {"member": "Te", "HSE06": 1.0, "r²SCAN": 1.0, "TASK": 1.0, "LAK": 1.0}], "agreement": {"margin": 0.15, "all methods": {"on_each_member's_sign": {"agree": 6, "disagree": 0, "too_close_to_tell": 1}, "on_each_pair's_order": {"agree": 15, "disagree": 0, "too_close_to_tell": 6}}, "TASK against r²SCAN": {"on_each_member's_sign": {"agree": 6, "disagree": 0, "too_close_to_tell": 1}, "on_each_pair's_order": {"agree": 15, "disagree": 0, "too_close_to_tell": 6}, "mean_difference": 0.0, "mean_absolute_difference_as_percent_of_the_mean_size": 0.0, "mean_absolute_difference_in_changes_between_members_as_percent_of_their_mean_size": 0.0}, "LAK against r²SCAN": {"on_each_member's_sign": {"agree": 6, "disagree": 0, "too_close_to_tell": 1}, "on_each_pair's_order": {"agree": 15, "disagree": 0, "too_close_to_tell": 6}, "mean_difference": 0.0, "mean_absolute_difference_as_percent_of_the_mean_size": 0.0, "mean_absolute_difference_in_changes_between_members_as_percent_of_their_mean_size": 0.0}, "HSE06 against r²SCAN": {"on_each_member's_sign": {"agree": 6, "disagree": 0}, "on_each_pair's_order": {"agree": 9, "disagree": 0, "too_close_to_tell": 6}, "mean_difference": 0.0, "mean_absolute_difference_as_percent_of_the_mean_size": 0.0, "mean_absolute_difference_in_changes_between_members_as_percent_of_their_mean_size": 0.0}}}, {"quantity": "the change in the gap between the host's band edges, at the undoped lattice, in eV", "methods_and_checks": ["Plane-wave PAW calculations in VASP 6.6.1 (our patched build) of ordered supercells with the undoped lattice, on r²SCAN's structures (with rVV10 in a layered host), with no spin–orbit coupling. Our own script unfolds their bands onto the host's. None of these functionals has the carriers' dynamical screening, which narrows a real doped crystal's gap, and only the hybrid has part of their exchange. The gap's narrowing by carriers missed our check: for Si in β-Ga₂O₃ and Zn in GaAs, HSE06 gave only about 12% of that inferred from measurements, and the meta-GGAs about 5%. For 11 isovalent dopants in tetrahedral hosts and In₂O₃, HSE06's change of gap, with the lattice free, always had the measured sign, and a median error of 0.02 eV, or 18% (15 to 34% in the meta-GGAs). It missed our check on the differences between one host's dopants. The array's shape matters. For 147 dopants in two shapes of cell, scaled to one concentration, r²SCAN's change of gap differed by a median of 0.012 eV (28% of it), and for one in ten by over 0.04 eV, or more than its own size. The edges are the host's own, at Γ and at 0.80 of the way from Γ to X, and each is the mean of any states that the dopant splits, at one k-point of the cell. Its own states, a split-off one or another valley may lie further into the gap."], "members": [{"member": "C", "HSE06": -0.029, "r²SCAN": -0.007, "TASK": -0.005, "LAK": -0.011}, {"member": "O", "note": "It lowers its site's symmetry to the point group mm2. Another site or form lies close, and the other methods might prefer it. In r²SCAN, TASK and LAK it has a moment. In r²SCAN and LAK a band edge isn't well defined. In TASK other states lie between the host's edges, so the cell's own gap is narrower.", "TASK": 0.059}, {"member": "Si", "HSE06": -0.06, "r²SCAN": -0.038, "TASK": -0.041, "LAK": -0.041}, {"member": "S", "HSE06": -0.04, "r²SCAN": -0.029, "TASK": -0.034, "LAK": -0.036}, {"member": "Ge", "HSE06": -0.076, "r²SCAN": -0.052, "TASK": -0.056, "LAK": -0.056}, {"member": "Se", "HSE06": -0.039, "r²SCAN": -0.026, "TASK": -0.028, "LAK": -0.03}, {"member": "Te", "HSE06": -0.045, "r²SCAN": -0.03, "TASK": -0.036, "LAK": -0.035}], "agreement": {"margin": 0.01, "all methods": {"on_each_member's_sign": {"agree": 5, "disagree": 0, "too_close_to_tell": 1}, "on_each_pair's_order": {"agree": 9, "disagree": 0, "too_close_to_tell": 6}}, "HSE06 against TASK": {"on_each_member's_sign": {"agree": 5, "disagree": 0, "too_close_to_tell": 1}, "on_each_pair's_order": {"agree": 9, "disagree": 0, "too_close_to_tell": 6}, "mean_difference": -0.0148, "mean_absolute_difference_as_percent_of_the_mean_size": 44.5, "mean_absolute_difference_in_changes_between_members_as_percent_of_their_mean_size": 44.3}, "r²SCAN against TASK": {"on_each_member's_sign": {"agree": 5, "disagree": 0, "too_close_to_tell": 1}, "on_each_pair's_order": {"agree": 10, "disagree": 0, "too_close_to_tell": 5}, "mean_difference": 0.003, "mean_absolute_difference_as_percent_of_the_mean_size": 11.0, "mean_absolute_difference_in_changes_between_members_as_percent_of_their_mean_size": 16.9}, "LAK against TASK": {"on_each_member's_sign": {"agree": 5, "disagree": 0, "too_close_to_tell": 1}, "on_each_pair's_order": {"agree": 10, "disagree": 0, "too_close_to_tell": 5}, "mean_difference": -0.0015, "mean_absolute_difference_as_percent_of_the_mean_size": 5.5, "mean_absolute_difference_in_changes_between_members_as_percent_of_their_mean_size": 14.5}}}, {"quantity": "the change in the gap once the lattice is free, in eV", "methods_and_checks": ["Plane-wave PAW calculations in VASP 6.6.1 (our patched build) of ordered supercells with the undoped lattice, on r²SCAN's structures (with rVV10 in a layered host), with no spin–orbit coupling. Our own script unfolds their bands onto the host's. None of these functionals has the carriers' dynamical screening, which narrows a real doped crystal's gap, and only the hybrid has part of their exchange. The gap's narrowing by carriers missed our check: for Si in β-Ga₂O₃ and Zn in GaAs, HSE06 gave only about 12% of that inferred from measurements, and the meta-GGAs about 5%. For 11 isovalent dopants in tetrahedral hosts and In₂O₃, HSE06's change of gap, with the lattice free, always had the measured sign, and a median error of 0.02 eV, or 18% (15 to 34% in the meta-GGAs). It missed our check on the differences between one host's dopants. The array's shape matters. For 147 dopants in two shapes of cell, scaled to one concentration, r²SCAN's change of gap differed by a median of 0.012 eV (28% of it), and for one in ten by over 0.04 eV, or more than its own size. The edges are the host's own, at Γ and at 0.80 of the way from Γ to X, and each is the mean of any states that the dopant splits, at one k-point of the cell. Its own states, a split-off one or another valley may lie further into the gap. To that is added the undoped host's change of gap, in r²SCAN, under the strain that would free the doped cell."], "members": [{"member": "C", "HSE06": -0.039, "r²SCAN": -0.017, "TASK": -0.015, "LAK": -0.021}, {"member": "O", "note": "It lowers its site's symmetry to the point group mm2. Another site or form lies close, and the other methods might prefer it. In r²SCAN, TASK and LAK it has a moment. In r²SCAN and LAK a band edge isn't well defined. In TASK other states lie between the host's edges, so the cell's own gap is narrower.", "TASK": 0.058}, {"member": "Si", "HSE06": -0.062, "r²SCAN": -0.039, "TASK": -0.043, "LAK": -0.042}, {"member": "S", "HSE06": -0.042, "r²SCAN": -0.032, "TASK": -0.037, "LAK": -0.038}, {"member": "Ge", "HSE06": -0.076, "r²SCAN": -0.053, "TASK": -0.056, "LAK": -0.057}, {"member": "Se", "HSE06": -0.039, "r²SCAN": -0.025, "TASK": -0.027, "LAK": -0.03}, {"member": "Te", "HSE06": -0.04, "r²SCAN": -0.025, "TASK": -0.031, "LAK": -0.03}], "agreement": {"margin": 0.01, "all methods": {"on_each_member's_sign": {"agree": 6, "disagree": 0}, "on_each_pair's_order": {"agree": 8, "disagree": 0, "too_close_to_tell": 7}}, "HSE06 against TASK": {"on_each_member's_sign": {"agree": 6, "disagree": 0}, "on_each_pair's_order": {"agree": 8, "disagree": 0, "too_close_to_tell": 7}, "mean_difference": -0.0148, "mean_absolute_difference_as_percent_of_the_mean_size": 42.6, "mean_absolute_difference_in_changes_between_members_as_percent_of_their_mean_size": 52.1}, "r²SCAN against TASK": {"on_each_member's_sign": {"agree": 6, "disagree": 0}, "on_each_pair's_order": {"agree": 9, "disagree": 0, "too_close_to_tell": 6}, "mean_difference": 0.003, "mean_absolute_difference_as_percent_of_the_mean_size": 10.5, "mean_absolute_difference_in_changes_between_members_as_percent_of_their_mean_size": 19.3}, "LAK against TASK": {"on_each_member's_sign": {"agree": 6, "disagree": 0}, "on_each_pair's_order": {"agree": 9, "disagree": 0, "too_close_to_tell": 6}, "mean_difference": -0.0015, "mean_absolute_difference_as_percent_of_the_mean_size": 6.2, "mean_absolute_difference_in_changes_between_members_as_percent_of_their_mean_size": 18.1}}}, {"quantity": "the Fermi level's depth into the valence band, in eV", "methods_and_checks": ["Plane-wave PAW calculations in VASP 6.6.1 (our patched build) of ordered supercells with the undoped lattice, on r²SCAN's structures (with rVV10 in a layered host), with no spin–orbit coupling. Our own script unfolds their bands onto the host's. The rise of the absorption edge, or of the Fermi level over the valence edge, missed our check: for 10 donors in oxides and GaN, HSE06's was always above the measured one, by a median of 0.24 eV, or 82%, and the meta-GGAs' by 0.23 to 0.29 eV. It had the right order in 39 of the 41 pairs of one lab's samples that differ by over 0.05 eV. Between two shapes of cell, for 120 donors and acceptors in r²SCAN, the dopant's effect on the Fermi level differed by a median of 0.006 eV (2% of its depth), and for one in ten by over 0.04 eV (9%). Its effect on the mass differed by under 4% of the mass for nine in ten."], "members": [{"member": "C", "HSE06": 0.248, "r²SCAN": 0.247, "TASK": 0.279, "LAK": 0.244}, {"member": "Si", "HSE06": 0.247, "r²SCAN": 0.246, "TASK": 0.278, "LAK": 0.242}, {"member": "Ge", "HSE06": 0.247, "r²SCAN": 0.245, "TASK": 0.278, "LAK": 0.241}], "agreement": {"margin": 0.03, "all methods": {"on_each_member's_sign": {"agree": 3, "disagree": 0}, "on_each_pair's_order": {"agree": 0, "disagree": 0, "too_close_to_tell": 3}}, "r²SCAN against HSE06": {"on_each_member's_sign": {"agree": 3, "disagree": 0}, "on_each_pair's_order": {"agree": 0, "disagree": 0, "too_close_to_tell": 3}, "mean_difference": -0.00133, "mean_absolute_difference_as_percent_of_the_mean_size": 0.5, "mean_absolute_difference_in_changes_between_members_as_percent_of_their_mean_size": null}, "TASK against HSE06": {"on_each_member's_sign": {"agree": 3, "disagree": 0}, "on_each_pair's_order": {"agree": 0, "disagree": 0, "too_close_to_tell": 3}, "mean_difference": 0.031, "mean_absolute_difference_as_percent_of_the_mean_size": 12.5, "mean_absolute_difference_in_changes_between_members_as_percent_of_their_mean_size": null}, "LAK against HSE06": {"on_each_member's_sign": {"agree": 3, "disagree": 0}, "on_each_pair's_order": {"agree": 0, "disagree": 0, "too_close_to_tell": 3}, "mean_difference": -0.005, "mean_absolute_difference_as_percent_of_the_mean_size": 2.0, "mean_absolute_difference_in_changes_between_members_as_percent_of_their_mean_size": null}}}, {"quantity": "the holes' optical mass, in free electron masses", "methods_and_checks": ["Plane-wave PAW calculations in VASP 6.6.1 (our patched build) of ordered supercells with the undoped lattice, on r²SCAN's structures (with rVV10 in a layered host), with no spin–orbit coupling. Our own script unfolds their bands onto the host's. The masses missed our check against measured plasma energies: for 10 pairs of host and dopant, HSE06's median error was 32%, and the meta-GGAs' 19 to 34%. In HSE06, Mo in In₂O₃ got no mass, and counts as a miss. P in Ge was within 1%, Sn in In₂O₃ about 10% too light, C in GaAs 45% too heavy, and Nb in SrTiO₃ 65% too light. Two labs' masses for Al in ZnO themselves differ by a factor of 1.8. Between two shapes of cell, for 120 donors and acceptors in r²SCAN, the dopant's effect on the Fermi level differed by a median of 0.006 eV (2% of its depth), and for one in ten by over 0.04 eV (9%). Its effect on the mass differed by under 4% of the mass for nine in ten."], "members": [{"member": "C", "HSE06": 0.33, "r²SCAN": 0.325, "TASK": 0.29, "LAK": 0.336}, {"member": "Si", "HSE06": 0.332, "r²SCAN": 0.328, "TASK": 0.292, "LAK": 0.339}, {"member": "Ge", "HSE06": 0.333, "r²SCAN": 0.329, "TASK": 0.292, "LAK": 0.341}], "agreement": {"margin": 0.02, "all methods": {"on_each_member's_sign": {"agree": 3, "disagree": 0}, "on_each_pair's_order": {"agree": 0, "disagree": 0, "too_close_to_tell": 3}}, "r²SCAN against HSE06": {"on_each_member's_sign": {"agree": 3, "disagree": 0}, "on_each_pair's_order": {"agree": 0, "disagree": 0, "too_close_to_tell": 3}, "mean_difference": -0.00433, "mean_absolute_difference_as_percent_of_the_mean_size": 1.3, "mean_absolute_difference_in_changes_between_members_as_percent_of_their_mean_size": null}, "TASK against HSE06": {"on_each_member's_sign": {"agree": 3, "disagree": 0}, "on_each_pair's_order": {"agree": 0, "disagree": 0, "too_close_to_tell": 3}, "mean_difference": -0.0403, "mean_absolute_difference_as_percent_of_the_mean_size": 12.2, "mean_absolute_difference_in_changes_between_members_as_percent_of_their_mean_size": null}, "LAK against HSE06": {"on_each_member's_sign": {"agree": 3, "disagree": 0}, "on_each_pair's_order": {"agree": 0, "disagree": 0, "too_close_to_tell": 3}, "mean_difference": 0.007, "mean_absolute_difference_as_percent_of_the_mean_size": 2.1, "mean_absolute_difference_in_changes_between_members_as_percent_of_their_mean_size": null}}}, {"quantity": "the holes' optical mass over that of the undoped host's rigid bands with as many, less one, in %", "methods_and_checks": ["Plane-wave PAW calculations in VASP 6.6.1 (our patched build) of ordered supercells with the undoped lattice, on r²SCAN's structures (with rVV10 in a layered host), with no spin–orbit coupling. Our own script unfolds their bands onto the host's. Between two shapes of cell, for 120 donors and acceptors in r²SCAN, the dopant's effect on the Fermi level differed by a median of 0.006 eV (2% of its depth), and for one in ten by over 0.04 eV (9%). Its effect on the mass differed by under 4% of the mass for nine in ten."], "members": [{"member": "C", "HSE06": 0.0, "r²SCAN": 1.0, "TASK": 1.0, "LAK": 1.0}, {"member": "Si", "HSE06": 1.0, "r²SCAN": 2.0, "TASK": 2.0, "LAK": 2.0}, {"member": "Ge", "HSE06": 2.0, "r²SCAN": 3.0, "TASK": 2.0, "LAK": 3.0}], "agreement": {"margin": 8.0, "all methods": {"on_each_member's_sign": {"agree": 0, "disagree": 0, "too_close_to_tell": 3}, "on_each_pair's_order": {"agree": 0, "disagree": 0, "too_close_to_tell": 3}}, "r²SCAN against HSE06": {"on_each_member's_sign": {"agree": 0, "disagree": 0, "too_close_to_tell": 3}, "on_each_pair's_order": {"agree": 0, "disagree": 0, "too_close_to_tell": 3}, "mean_difference": 1.0, "mean_absolute_difference_as_percent_of_the_mean_size": null, "mean_absolute_difference_in_changes_between_members_as_percent_of_their_mean_size": null}, "TASK against HSE06": {"on_each_member's_sign": {"agree": 0, "disagree": 0, "too_close_to_tell": 3}, "on_each_pair's_order": {"agree": 0, "disagree": 0, "too_close_to_tell": 3}, "mean_difference": 0.667, "mean_absolute_difference_as_percent_of_the_mean_size": null, "mean_absolute_difference_in_changes_between_members_as_percent_of_their_mean_size": null}, "LAK against HSE06": {"on_each_member's_sign": {"agree": 0, "disagree": 0, "too_close_to_tell": 3}, "on_each_pair's_order": {"agree": 0, "disagree": 0, "too_close_to_tell": 3}, "mean_difference": 1.0, "mean_absolute_difference_as_percent_of_the_mean_size": null, "mean_absolute_difference_in_changes_between_members_as_percent_of_their_mean_size": null}}}, {"quantity": "the lattice's mean linear strain over the dopants' density, in Å³", "methods_and_checks": ["r²SCAN in VASP 6.6.1 (our patched build): the stress of an ordered supercell, relaxed at the undoped lattice, over the host's stiffness. Against measured lattices, for 17 dopants in Si, Ge, diamond, GaAs, GaSb and two oxides, the median error in the strain over the dopants' density was 0.25 Å³, or 9%, with every sign right, which passed our check. In those oxides, Nb's in SrTiO₃ was 1% too large, and Sn's in In₂O₃ 37% too small. It has no layered host."], "members": [{"member": "C", "r²SCAN": -5.54}, {"member": "O", "note": "It lowers its site's symmetry to the point group mm2. Another site or form lies close, and the other methods might prefer it. In r²SCAN, TASK and LAK it has a moment. In r²SCAN and LAK a band edge isn't well defined. In TASK other states lie between the host's edges, so the cell's own gap is narrower.", "r²SCAN": -0.74}, {"member": "Si", "r²SCAN": -0.73}, {"member": "S", "r²SCAN": -1.34}, {"member": "Ge", "r²SCAN": -0.02}, {"member": "Se", "r²SCAN": 0.39}, {"member": "Te", "r²SCAN": 2.8}]}, {"quantity": "the scattering potential for holes, in eV Å³", "methods_and_checks": ["Plane-wave PAW calculations in VASP 6.6.1 (our patched build) of ordered supercells with the undoped lattice, on r²SCAN's structures (with rVV10 in a layered host), with no spin–orbit coupling. Our own script unfolds their bands onto the host's. The array folds host states near the valence edge onto each other, and the dopant's self-consistent potential mixes them. The scattering potential is the root-mean-square matrix element between those that first become nearly level, about 0.35 eV from the edge and 0.57 Å⁻¹ apart, times the cell's volume. Where a second band is nearly level at the same wavevector, the mean includes the element with it too, which may be zero by symmetry. In the Born approximation the rate of scattering between them goes as its square. It isn't a mobility, and says nothing of scattering between other states. It's left out where the dopant mixes them strongly with further levels. It hasn't been checked against measurements."], "members": [{"member": "C", "HSE06": 15.0, "r²SCAN": 15.0, "TASK": 15.0, "LAK": 16.0}, {"member": "Si", "HSE06": 27.0, "r²SCAN": 27.0, "TASK": 27.0, "LAK": 27.0}, {"member": "Ge", "HSE06": 34.0, "r²SCAN": 33.0, "TASK": 34.0, "LAK": 34.0}], "agreement": {"margin": 10.0, "all methods": {"on_each_member's_sign": {"agree": 3, "disagree": 0}, "on_each_pair's_order": {"agree": 2, "disagree": 0, "too_close_to_tell": 1}}, "r²SCAN against HSE06": {"on_each_member's_sign": {"agree": 3, "disagree": 0}, "on_each_pair's_order": {"agree": 2, "disagree": 0, "too_close_to_tell": 1}, "mean_difference": -0.333, "mean_absolute_difference_as_percent_of_the_mean_size": 1.3, "mean_absolute_difference_in_changes_between_members_as_percent_of_their_mean_size": 5.3}, "TASK against HSE06": {"on_each_member's_sign": {"agree": 3, "disagree": 0}, "on_each_pair's_order": {"agree": 2, "disagree": 0, "too_close_to_tell": 1}, "mean_difference": 0.0, "mean_absolute_difference_as_percent_of_the_mean_size": 0.0, "mean_absolute_difference_in_changes_between_members_as_percent_of_their_mean_size": 0.0}, "LAK against HSE06": {"on_each_member's_sign": {"agree": 3, "disagree": 0}, "on_each_pair's_order": {"agree": 2, "disagree": 0, "too_close_to_tell": 1}, "mean_difference": 0.333, "mean_absolute_difference_as_percent_of_the_mean_size": 1.3, "mean_absolute_difference_in_changes_between_members_as_percent_of_their_mean_size": 5.3}}}, {"quantity": "the Fermi level's depth into the conduction band, in eV", "methods_and_checks": ["Plane-wave PAW calculations in VASP 6.6.1 (our patched build) of ordered supercells with the undoped lattice, on r²SCAN's structures (with rVV10 in a layered host), with no spin–orbit coupling. Our own script unfolds their bands onto the host's. The rise of the absorption edge, or of the Fermi level over the valence edge, missed our check: for 10 donors in oxides and GaN, HSE06's was always above the measured one, by a median of 0.24 eV, or 82%, and the meta-GGAs' by 0.23 to 0.29 eV. It had the right order in 39 of the 41 pairs of one lab's samples that differ by over 0.05 eV. Between two shapes of cell, for 120 donors and acceptors in r²SCAN, the dopant's effect on the Fermi level differed by a median of 0.006 eV (2% of its depth), and for one in ten by over 0.04 eV (9%). Its effect on the mass differed by under 4% of the mass for nine in ten."], "members": [{"member": "S", "HSE06": 0.189, "r²SCAN": 0.181, "TASK": 0.185, "LAK": 0.171}, {"member": "Se", "HSE06": 0.184, "r²SCAN": 0.178, "TASK": 0.187, "LAK": 0.171}, {"member": "Te", "HSE06": 0.2, "r²SCAN": 0.193, "TASK": 0.198, "LAK": 0.183}], "agreement": {"margin": 0.03, "all methods": {"on_each_member's_sign": {"agree": 3, "disagree": 0}, "on_each_pair's_order": {"agree": 0, "disagree": 0, "too_close_to_tell": 3}}, "r²SCAN against HSE06": {"on_each_member's_sign": {"agree": 3, "disagree": 0}, "on_each_pair's_order": {"agree": 0, "disagree": 0, "too_close_to_tell": 3}, "mean_difference": -0.007, "mean_absolute_difference_as_percent_of_the_mean_size": 3.7, "mean_absolute_difference_in_changes_between_members_as_percent_of_their_mean_size": null}, "TASK against HSE06": {"on_each_member's_sign": {"agree": 3, "disagree": 0}, "on_each_pair's_order": {"agree": 0, "disagree": 0, "too_close_to_tell": 3}, "mean_difference": -0.001, "mean_absolute_difference_as_percent_of_the_mean_size": 1.6, "mean_absolute_difference_in_changes_between_members_as_percent_of_their_mean_size": null}, "LAK against HSE06": {"on_each_member's_sign": {"agree": 3, "disagree": 0}, "on_each_pair's_order": {"agree": 0, "disagree": 0, "too_close_to_tell": 3}, "mean_difference": -0.016, "mean_absolute_difference_as_percent_of_the_mean_size": 8.4, "mean_absolute_difference_in_changes_between_members_as_percent_of_their_mean_size": null}}}, {"quantity": "the electrons' optical mass, in free electron masses", "methods_and_checks": ["Plane-wave PAW calculations in VASP 6.6.1 (our patched build) of ordered supercells with the undoped lattice, on r²SCAN's structures (with rVV10 in a layered host), with no spin–orbit coupling. Our own script unfolds their bands onto the host's. The masses missed our check against measured plasma energies: for 10 pairs of host and dopant, HSE06's median error was 32%, and the meta-GGAs' 19 to 34%. In HSE06, Mo in In₂O₃ got no mass, and counts as a miss. P in Ge was within 1%, Sn in In₂O₃ about 10% too light, C in GaAs 45% too heavy, and Nb in SrTiO₃ 65% too light. Two labs' masses for Al in ZnO themselves differ by a factor of 1.8. Between two shapes of cell, for 120 donors and acceptors in r²SCAN, the dopant's effect on the Fermi level differed by a median of 0.006 eV (2% of its depth), and for one in ten by over 0.04 eV (9%). Its effect on the mass differed by under 4% of the mass for nine in ten."], "members": [{"member": "S", "HSE06": 0.336, "r²SCAN": 0.346, "TASK": 0.328, "LAK": 0.358}, {"member": "Se", "HSE06": 0.334, "r²SCAN": 0.343, "TASK": 0.323, "LAK": 0.353}, {"member": "Te", "HSE06": 0.323, "r²SCAN": 0.331, "TASK": 0.313, "LAK": 0.338}], "agreement": {"margin": 0.03, "all methods": {"on_each_member's_sign": {"agree": 3, "disagree": 0}, "on_each_pair's_order": {"agree": 0, "disagree": 0, "too_close_to_tell": 3}}, "r²SCAN against HSE06": {"on_each_member's_sign": {"agree": 3, "disagree": 0}, "on_each_pair's_order": {"agree": 0, "disagree": 0, "too_close_to_tell": 3}, "mean_difference": 0.009, "mean_absolute_difference_as_percent_of_the_mean_size": 2.7, "mean_absolute_difference_in_changes_between_members_as_percent_of_their_mean_size": null}, "TASK against HSE06": {"on_each_member's_sign": {"agree": 3, "disagree": 0}, "on_each_pair's_order": {"agree": 0, "disagree": 0, "too_close_to_tell": 3}, "mean_difference": -0.00967, "mean_absolute_difference_as_percent_of_the_mean_size": 2.9, "mean_absolute_difference_in_changes_between_members_as_percent_of_their_mean_size": null}, "LAK against HSE06": {"on_each_member's_sign": {"agree": 3, "disagree": 0}, "on_each_pair's_order": {"agree": 0, "disagree": 0, "too_close_to_tell": 3}, "mean_difference": 0.0187, "mean_absolute_difference_as_percent_of_the_mean_size": 5.6, "mean_absolute_difference_in_changes_between_members_as_percent_of_their_mean_size": null}}}, {"quantity": "the electrons' optical mass over that of the undoped host's rigid bands with as many, less one, in %", "methods_and_checks": ["Plane-wave PAW calculations in VASP 6.6.1 (our patched build) of ordered supercells with the undoped lattice, on r²SCAN's structures (with rVV10 in a layered host), with no spin–orbit coupling. Our own script unfolds their bands onto the host's. Between two shapes of cell, for 120 donors and acceptors in r²SCAN, the dopant's effect on the Fermi level differed by a median of 0.006 eV (2% of its depth), and for one in ten by over 0.04 eV (9%). Its effect on the mass differed by under 4% of the mass for nine in ten."], "members": [{"member": "S", "HSE06": 4.0, "r²SCAN": 6.0, "TASK": 6.0, "LAK": 7.0}, {"member": "Se", "HSE06": 3.0, "r²SCAN": 5.0, "TASK": 4.0, "LAK": 6.0}, {"member": "Te", "HSE06": 0.0, "r²SCAN": 1.0, "TASK": 1.0, "LAK": 1.0}], "agreement": {"margin": 8.0, "all methods": {"on_each_member's_sign": {"agree": 0, "disagree": 0, "too_close_to_tell": 3}, "on_each_pair's_order": {"agree": 0, "disagree": 0, "too_close_to_tell": 3}}, "r²SCAN against HSE06": {"on_each_member's_sign": {"agree": 0, "disagree": 0, "too_close_to_tell": 3}, "on_each_pair's_order": {"agree": 0, "disagree": 0, "too_close_to_tell": 3}, "mean_difference": 1.67, "mean_absolute_difference_as_percent_of_the_mean_size": null, "mean_absolute_difference_in_changes_between_members_as_percent_of_their_mean_size": null}, "TASK against HSE06": {"on_each_member's_sign": {"agree": 0, "disagree": 0, "too_close_to_tell": 3}, "on_each_pair's_order": {"agree": 0, "disagree": 0, "too_close_to_tell": 3}, "mean_difference": 1.33, "mean_absolute_difference_as_percent_of_the_mean_size": null, "mean_absolute_difference_in_changes_between_members_as_percent_of_their_mean_size": null}, "LAK against HSE06": {"on_each_member's_sign": {"agree": 0, "disagree": 0, "too_close_to_tell": 3}, "on_each_pair's_order": {"agree": 0, "disagree": 0, "too_close_to_tell": 3}, "mean_difference": 2.33, "mean_absolute_difference_as_percent_of_the_mean_size": null, "mean_absolute_difference_in_changes_between_members_as_percent_of_their_mean_size": null}}}, {"quantity": "the scattering potential for electrons, in eV Å³", "methods_and_checks": ["Plane-wave PAW calculations in VASP 6.6.1 (our patched build) of ordered supercells with the undoped lattice, on r²SCAN's structures (with rVV10 in a layered host), with no spin–orbit coupling. Our own script unfolds their bands onto the host's. The array folds host states near the conduction edge onto each other, and the dopant's self-consistent potential mixes them. The scattering potential is the root-mean-square matrix element between those that first become nearly level, about 0.01 eV from the edge and 0.66 Å⁻¹ apart, times the cell's volume. Where a second band is nearly level at the same wavevector, the mean includes the element with it too, which may be zero by symmetry. In the Born approximation the rate of scattering between them goes as its square. It isn't a mobility, and says nothing of scattering between other states. It's left out where the dopant mixes them strongly with further levels. It hasn't been checked against measurements."], "members": [{"member": "S", "HSE06": 11.0, "r²SCAN": 17.0, "TASK": 34.0, "LAK": 25.0}, {"member": "Se", "HSE06": 2.0, "TASK": 7.0, "LAK": 5.0}, {"member": "Te", "HSE06": 40.0, "r²SCAN": 35.0, "TASK": 35.0, "LAK": 40.0}], "agreement": {"margin": 10.0, "all methods": {"on_each_member's_sign": {"agree": 2, "disagree": 0, "too_close_to_tell": 1}, "on_each_pair's_order": {"agree": 1, "disagree": 0, "too_close_to_tell": 2}}, "TASK against HSE06": {"on_each_member's_sign": {"agree": 2, "disagree": 0, "too_close_to_tell": 1}, "on_each_pair's_order": {"agree": 1, "disagree": 0, "too_close_to_tell": 2}, "mean_difference": 7.67, "mean_absolute_difference_as_percent_of_the_mean_size": 62.3, "mean_absolute_difference_in_changes_between_members_as_percent_of_their_mean_size": 73.7}, "LAK against HSE06": {"on_each_member's_sign": {"agree": 2, "disagree": 0, "too_close_to_tell": 1}, "on_each_pair's_order": {"agree": 2, "disagree": 0, "too_close_to_tell": 1}, "mean_difference": 5.67, "mean_absolute_difference_as_percent_of_the_mean_size": 32.1, "mean_absolute_difference_in_changes_between_members_as_percent_of_their_mean_size": 36.8}, "r²SCAN against HSE06": {"on_each_member's_sign": {"agree": 2, "disagree": 0}, "on_each_pair's_order": {"agree": 1, "disagree": 0}, "mean_difference": 0.5, "mean_absolute_difference_as_percent_of_the_mean_size": 21.6, "mean_absolute_difference_in_changes_between_members_as_percent_of_their_mean_size": 37.9}}}]}